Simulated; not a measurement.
{"formula": "CaY2CSb", "space_group": "P4/mmm", "property": "electric field gradients and quadrupole couplings", "method": {"name": "r²SCAN", "program": "dft", "known_error": "In our tests on 74 crystals, 83 quadrupole couplings of various elements lay typically 10% from the measured ones, and within 25% four times in five, though small ones can be far off."}, "notes": ["The gradients are for atoms at rest. Vzz is the tensor's principal value of largest size. A coupling is the size of eQVzz/h, for the isotope's tabulated quadrupole moment Q (Stone, IAEA, INDC(NDS)-0833, 2021).", "Spin–orbit coupling is left out, which can move the gradients at and beside Sb. In our tests it moved some heavy elements' by next to nothing, and Bi's in Bi₂Se₃ by over half."], "caution": "Some of these results are doubtful; see the notes after them.", "values": {"sites": {"Ca": {"Vzz_1e21_V_per_m2": -9.61, "asymmetry": 0.0, "isotope": "43Ca", "quadrupole_coupling_size_MHz": 9.48, "highest_NQR_line_MHz": 2.03}, "Y": {"Vzz_1e21_V_per_m2": -28.6, "asymmetry": 0.09}, "C": {"Vzz_1e21_V_per_m2": 0.79, "asymmetry": 0.0}, "Sb": {"Vzz_1e21_V_per_m2": 4.62, "asymmetry": 0.0, "Vzz_axis": "along c", "isotope": "121Sb", "quadrupole_coupling_size_MHz": 60.6, "highest_NQR_line_MHz": 18.2}}}, "structure": {"cell": {"a": 4.871, "c": 4.951}, "sites": [["Ca", "1a", 0, 0, 0], ["Y", "2e", 0, 0.5, 0.5], ["C", "1b", 0, 0, 0.5], ["Sb", "1c", 0.5, 0.5, 0]], "relaxed_in": "r²SCAN", "starting_structure": "a calculated one from the Alexandria database"}, "ground_state": {"method": "r²SCAN", "program": "dft", "energy_above_hull_meV_per_atom": 87, "magnetic_order": "none"}, "notes_on_the_results": {"notes": ["By Löwdin's projections, Sb's p orbital along the axis of Vzz holds 1.29 electrons, and the two across it 1.34 each on average. These counts move charge from anions to cations, so they compare only between sites with like neighbours, and to about 0.03 electron. In our tests an imbalance of under 0.2 electron followed the gradient poorly.", "At Ca, Y and C, a coarser mesh of k-points may change the gradient by up to a quarter, or by 0.04 × 10²¹ V/m² where it is small."]}, "run_times": {"this_property": ["r²SCAN single point with electric field gradients, 2 runs (5 atoms): 18 s (3,380 k-points) and 18 s (1,568 k-points) on 4 vCPUs.", "r²SCAN single point (5 atoms, 686 k-points): 7 s on 4 vCPUs (AMD EPYC).", "Together these used 2.9 vCPU-minutes."]}}